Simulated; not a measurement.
{"formula": "C15H13BrO4", "space_group": "P-1", "property": "spin–orbit splittings at the band edges", "method": {"name": "r²SCAN with spin–orbit coupling", "program": "dft", "known_error": "In our tests on 11 semiconductors with no atom heavier than tellurium, r²SCAN's split-off energies were typically 5% under the measured ones (in Carrier and Wei, arXiv:cond-mat/0403409), while its gaps are usually too narrow, and its spin splittings have had only one test against measurement (Sakano et al., arXiv:1205.3005)."}, "notes": ["The bands, and so the gap, were made self-consistent with spin–orbit coupling, with no atom moved.", "The crystal has an inversion, which with time reversal keeps every level twofold, so no band's spins are split.", "Coordinates of k are in the reciprocal axes of the conventional cell.", "The remaining notes are on the crystal's structure and ground state.", "In a crystal of molecules, the gap in r²SCAN+rVV10 was typically 35 to 45% narrower than by G₀W₀ in our tests."], "structure": {"cell": {"a": 6.592, "b": 7.932, "c": 13.235, "alpha": 101.82, "beta": 93.09, "gamma": 109.53}, "sites": [["C", "2i", 0.0133, 0.0645, 0.2322], ["C", "2i", 0.0664, 0.2654, 0.0115], ["C", "2i", 0.0427, 0.8473, 0.0841], ["C", "2i", 0.0485, 0.6611, 0.9185], ["C", "2i", 0.1221, 0.4519, 0.6604], ["C", "2i", 0.2543, 0.1105, 0.4355], ["C", "2i", 0.2593, 0.1466, 0.252], ["C", "2i", 0.2619, 0.8855, 0.1128], ["C", "2i", 0.2698, 0.7009, 0.9441], ["C", "2i", 0.3042, 0.9394, 0.3966], ["C", "2i", 0.3287, 0.2464, 0.367], ["C", "2i", 0.3583, 0.8965, 0.3017], ["C", "2i", 0.3681, 1.0037, 0.2191], ["C", "2i", 0.3748, 0.812, 0.0408], ["C", "2i", 0.4294, 0.6467, 0.6069], ["H", "2i", -0.0365, 0.572, 0.8441], ["H", "2i", 0.0145, 0.5262, 0.6481], ["H", "2i", 0.0885, 0.3904, 0.7267], ["H", "2i", 0.0799, 0.0765, 0.4388], ["H", "2i", 0.1059, 0.3465, 0.5902], ["H", "2i", 0.2392, 0.296, 0.0291], ["H", "2i", 0.2545, 0.3517, 0.3854], ["H", "2i", 0.302, 0.8512, 0.4496], ["H", "2i", 0.3049, 0.2459, 0.203], ["H", "2i", 0.3356, 0.1746, 0.5153], ["H", "2i", 0.359, 0.6442, 0.8885], ["H", "2i", 0.4531, 0.1556, 0.9376], ["H", "2i", 0.4601, 0.9244, 0.7856], ["O", "2i", 0.081, 0.083, 0.8494], ["O", "2i", 0.1043, 0.8759, 0.7168], ["O", "2i", 0.3258, 0.6169, 0.5228], ["O", "2i", 0.3439, 0.5777, 0.6855], ["Br", "2i", 0.4497, 0.6892, 0.2677]], "relaxed_in": "r²SCAN+rVV10", "starting_structure": "a measured one from the Crystallography Open Database"}, "values": {"r²SCAN_gap_without_the_coupling_eV": 4.02, "r²SCAN_gap_with_the_coupling_eV": 4.01, "valence_top_at": "zone-boundary point k = (0, 0.5, 0)", "conduction_bottom_at": "Γ", "valence_spin_splitting_meV": 0, "valence_spin_splitting_coefficient_α_eV_Å": 0, "conduction_spin_splitting_meV": 0, "conduction_spin_splitting_coefficient_α_eV_Å": 0}, "ground_state": {"method": "r²SCAN+rVV10", "program": "dft", "energy_above_hull_meV_per_atom": 230, "magnetic_order": "none"}, "notes_on_the_results": {"notes": ["Without the coupling, neither edge is a threefold level that lies clear of the other bands, so no split-off energy is given.", "The remaining notes are on the crystal's structure and ground state.", "Its volume ends 6% smaller than in the measured structure from which it began. The calculation leaves out thermal and zero-point expansion."]}, "run_times": {"this_property": ["r²SCAN single point, 2 runs (66 atoms): 20 s (18 k-points) and 55 s (80 k-points) on 16 vCPUs (Intel Xeon).", "r²SCAN single point with band energies, 2 runs (66 atoms, 18 k-points): 21 s (bands at 39 k-points) and 44 s (bands at 87 k-points) on 16 vCPUs (Intel Xeon).", "r²SCAN+SOC single point with band energies (66 atoms, 18 k-points, with a search for the band edges over many further k-points): 49 s on 16 vCPUs (Intel Xeon).", "Together these used 50 vCPU-minutes."]}}